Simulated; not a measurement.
{"formula": "VRuRh", "space_group": "P6_3/mmc", "property": "electric field gradients and quadrupole couplings", "method": {"name": "r²SCAN", "program": "dft", "known_error": "In our tests on 74 crystals, 83 quadrupole couplings of various elements lay typically 10% from the measured ones, and within 25% four times in five, though small ones can be far off."}, "notes": ["The gradients are for atoms at rest. Vzz is the tensor's principal value of largest size. A coupling is the size of eQVzz/h, for the isotope's tabulated quadrupole moment Q (Stone, IAEA, INDC(NDS)-0833, 2021)."], "caution": "Some of these results are doubtful; see the notes after them.", "structure": {"cell": {"a": 4.197, "c": 5.294}, "sites": [["V", "2c", "1/3", "2/3", 0.25], ["Ru", "2a", 0, 0, 0], ["Rh", "2d", "1/3", "2/3", 0.75]], "relaxed_in": "r²SCAN", "starting_structure": "a calculated one from the Alexandria database"}, "values": {"sites": {"V": {"Vzz_1e21_V_per_m2": 3.61, "asymmetry": 0.0, "Vzz_axis": "along c (towards a neighbouring Rh)", "isotope": "51V", "quadrupole_coupling_size_MHz": 4.54, "highest_NQR_line_MHz": 0.973}, "Ru": {"Vzz_1e21_V_per_m2": 1.03, "asymmetry": 0.0, "isotope": "101Ru", "quadrupole_coupling_size_MHz": 11.4, "highest_NQR_line_MHz": 3.43}, "Rh": {"Vzz_1e21_V_per_m2": 7.94, "asymmetry": 0.0}}}, "ground_state": {"method": "r²SCAN", "program": "dft", "energy_above_hull_meV_per_atom": 37, "magnetic_order": "none"}, "notes_on_the_results": {"notes": ["By Löwdin's projections, V's d orbitals hold 3.82 electrons, and dxy + dx²−y² − (dxz + dyz)/2 − dz² is +0.17, with z along the axis of Vzz. These counts move charge from anions to cations, so they compare only between sites with like neighbours, and to about 0.03 electron. A positive imbalance makes Vzz more positive, but uneven p orbitals, which aren't counted, often outweigh it.", "At Ru and Rh, a coarser mesh of k-points may change the gradient by up to a quarter, or by 0.04 × 10²¹ V/m² where it is small."]}, "run_times": {"this_property": ["r²SCAN single point with electric field gradients (6 atoms, 6,400 k-points): 8 s on 16 vCPUs (AMD EPYC).", "r²SCAN single point with electric field gradients (6 atoms, 2,700 k-points): 20 s on 4 vCPUs (Intel Xeon).", "r²SCAN single point (6 atoms, 1,440 k-points): 30 s on 4 vCPUs (Intel Xeon).", "Together these used 5.5 vCPU-minutes."]}}